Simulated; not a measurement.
{"formula": "CaCo4B4", "space_group": "P4_2/n", "property": "orbital make-up of the electronic states", "method": {"name": "r²SCAN, with Löwdin's projections of the states", "program": "our DFT code", "known_error": "In our tests on 61 crystals, our DFT code and VASP agreed within 0.05 eV on a centre and 1 point on a share nine times in ten, but another choice of orbitals often changes a share by 10 to 60% of itself, and typically moves a centre by 0.1 eV, or by 0.3 for an early metal's d and 0.7 for a metal's p."}, "notes": ["Our DFT code projects the states on free atoms' orbitals, made orthogonal by Löwdin's method, and our own script averages over energy, so counts and shares are approximate.", "A shell's centre is the mean energy of the middle 80% of its filled states, over all its element's atoms, and its marks are the means around their 10% and 90% points. Its count includes its share of the bonds, so a formally empty shell has one too.", "Energies are from the Fermi level, and states are counted down to −12 eV, or −17 for B 2p. A shell may have gaps between its marks, so its centre is a mean and needn't be a level. Weight in a distant band can pull a mark far out, and the centre too.", "Densities of states are of both spins, and are converged to about 5%, except beside narrow peaks and in dips. Those at the Fermi level are averaged over about 0.1 eV, so beside a steep edge they take in its tail.", "The rest of the states lies in shells that aren't named, such as most elements' outer s, or in no orbital, as between the atoms. Most metals' empty p shells aren't projected on, so their neighbours' counts and shares take in part of that weight.", "The empty d shell of Ca is projected on for the shares, and not for the counts.", "The d shell of Ca is wide enough to take in part of the neighbours' states, so its weight at the Fermi level can be too high."], "caution": "The crystal's structure or ground state is in some doubt; see the notes after the results.", "values": {"filled_shells": {"Co 3d": {"electrons_per_atom": 7.8, "centre_eV": -2.52, "lower_mark_eV": -5.0, "upper_mark_eV": -0.8}, "B 2p": {"electrons_per_atom": 2.7, "centre_eV": -4.5, "lower_mark_eV": -8.1, "upper_mark_eV": -2.1}}, "states_at_the_fermi_level_per_eV_per_atom": 0.31, "mean_states_per_eV_per_atom_in_ranges_from_the_fermi_level": {"−1.5 to 0 eV": 0.72, "−0.3 to 0 eV": 0.34, "0 to 0.3 eV": 0.41, "0 to 1.5 eV": 0.49}, "shares_at_the_fermi_level_percent": {"Co 3d": 78, "B 2p": 13, "Ca 3d": 4, "the rest": 6}, "states_at_the_fermi_level_per_eV_per_atom_of_its_element": {"Ca 3d": 0.11, "Co 3d": 0.54, "B 2p": 0.087}}, "structure": {"origin_choice": 2, "cell": {"a": 6.902, "c": 3.782}, "sites": [["Ca", "2a", 0.25, 0.25, 0.25], ["Co", "8g", 0.115, 0.6305, 0.1403], ["B", "8g", 0.0537, 0.9149, 0.1441]], "relaxed_in": "r²SCAN", "starting_structure": "a calculated one from the Open Quantum Materials Database"}, "ground_state": {"method": "r²SCAN", "program": "our DFT code", "energy_above_hull_meV_per_atom": 0, "magnetic_order": "ferromagnetic"}, "notes_on_the_results": {"notes": ["Within 1.5 eV of the Fermi level the density of states, per eV and atom and averaged over about 0.1 eV, is highest (1.15) at −1.10 eV. Within 1.5 eV of the Fermi level it is lowest (0.31) at the Fermi level.", "The remaining notes are on the crystal's structure and ground state.", "DFT often gives a metal weak moments that the real one lacks, so this one's may not be real.", "In its magnetic order, a distortion shifts atoms by up to 0.02 Å, which is averaged out in the structure that is given."]}, "run_times": {"this_property": ["Our DFT code, r²SCAN single point with density of states, 2 runs (18 atoms, 225 k-points, 1,700-point k-mesh for the density of states, spin-polarised): 97 s to 2.4 min each on 16 vCPUs (AMD EPYC).", "Of these, the runs added for the analysis of the shells (methods run: r²SCAN) used 39 vCPU-minutes.", "Of these, the runs added for the analysis of the Fermi level (methods run: r²SCAN) used 26 vCPU-minutes.", "A calculation may also rest on runs that weren't added for it."]}}